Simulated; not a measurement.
{"material": "amorphous La₀.₆Ca₀.₄O₁.₃ on GaN", "family": "amorphous insulators on GaN and silicon carbide", "design": {"channel": "GaN", "host": "La", "guest": "Ca", "share": 0.4, "nitrogen": 0}, "what": "band alignment of amorphous La₀.₆Ca₀.₄O₁.₃ on GaN(0001)", "method": "The line-up is the mean of 10 stacks in r²SCAN, and the insulator's edges are the median of 6 vibrating cells in dielectric-dependent PBE0. All were quenched with the learned potential PET-MAD. The channel's edges are HSE06's, with spin–orbit coupling. The code is our DFT code, but for the channel's lattice and spin–orbit shift and the permittivity, which are VASP's. The interfaces are abrupt, with no interlayer. A stack has a gap if r²SCAN gives it over 0.3 eV at its one k-point. The others are averaged in, and the barriers are unsound if they are the majority. The optical permittivity is from r²SCAN in VASP.", "check_against_measurements": {"summary": "Barriers for holes were compared with 18 photoemission values from three groups, mostly of simple oxides on GaN. A change of insulator within one group's values was 0.63 eV off, against 1.03 eV for predicting no change, but among the metal oxides alone it was hardly better than predicting no change. Barriers for electrons failed the same check (1.6 eV off, no better than no change), and oxynitrides, the interface's own dipole and the other properties are unchecked.", "properties": {"barrier for holes": {"bar": "missed, with an error in a change of 0.63 eV, where 0.5 was allowed and predicting no change gives 1.03", "least_change_taken_as_resolved": "0.65 eV"}}, "failed": {"barrier for electrons": "an error in a change of 1.63 eV, against a bar of 0.50 and 1.60 for predicting no change"}}, "known_limit": "Against 12 measured cases on GaN and SiC, ten of this method's conduction edges were within about 0.8 eV, as often high as low. MgO's was about 3 eV too low, and that of an oxide of Al and Ti 1.5 eV too high. So a change in the barrier for electrons between insulators was no better than predicting none.", "caveats": ["By our own rule, a cell is partly crystallised if its cations' strongest Bragg peak is over half a perfect crystal's. Glassy ones have 0.15 to 0.4 of it, and some lie between.", "The hybrid's gaps of these glasses can miss those of real films by about 2 eV either way. Silica's is 9.9 eV against a measured 8.9 (Afanas'ev and Stesmans, 2000), and MgO's barriers on GaN are 2.3 eV for holes and 0.1 for electrons, against a measured 1.2 and 2.8 (Supardan and colleagues, 2019)."], "against_photoemission": "This very pair wasn't compared. In the check's La₂O₃ on GaN, the barrier for holes is 0.97 eV below one group's measured value. This design may miss by another amount.", "percent_of_stacks_with_a_gap": 100.0, "channel_gap_ev": 3.154, "values": {"electron_barrier_ev": 1.615, "hole_barrier_ev": 0.214, "insulator_gap_ev": 4.983, "density_g_cm3": 4.748, "optical_permittivity": 3.702}, "standard_errors_of_sampling": {"electron_barrier_ev": 0.138, "hole_barrier_ev": 0.136, "insulator_gap_ev": 0.071, "density_g_cm3": 0.033, "optical_permittivity": 0.023}, "partly_crystallised_but_counted_with_the_rest": {"stacks": "1 of 10", "cells_of_the_glass": "0 of 6"}, "definitions": "The barrier for holes is the channel's valence edge less the insulator's, and that for electrons is the insulator's conduction edge less the channel's. By our own rule, the glass's valence edge passes over one filled level for every 20 anions, which in oxides usually puts it 0.2 to 0.7 eV under the highest, and with nitrogen can put it further. Its conduction edge passes over up to as many empty levels that are spread over fewer than ten atoms.", "run_times": ["r²SCAN and HSE06 on the channel's crystal in our DFT code (4 atoms): 11 s on 16 vCPUs (Intel Xeon).", "melt, quench and vibrations of the glass with PET-MAD, 6 runs (99 atoms): 762 to 4,415 s each on 4 vCPUs (AMD EPYC, Intel Xeon).", "r²SCAN relaxation of the glass in our DFT code, 6 runs (99 atoms): 246 to 858 s each on 16 vCPUs (AMD EPYC, Intel Xeon).", "levels of the glass in our DFT code, once with HSE06 and twice with dielectric-dependent PBE0, 6 runs (99 atoms): 327 to 1,084 s each on 16 vCPUs (AMD EPYC, Intel Xeon).", "melt and quench of the insulator on the channel with PET-MAD, 10 runs (276 atoms): 715 to 1,442 s each on 16 vCPUs (AMD EPYC, Intel Xeon).", "r²SCAN relaxation of the stack in our DFT code, 10 runs (366 atoms): 566 to 914 s each on 16 vCPUs (AMD EPYC, Intel Xeon)."]}